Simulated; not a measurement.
{"formula": "Mg30FeAlO32", "space_group": "P4/mmm", "property": "refractive index and optical absorption", "method": {"name": "r²SCAN+U by independent particles, moved to HSE06's gap, without excitons, local fields, phonons or spin–orbit coupling", "program": "dft", "known_error": "We have no test on magnets, and in our tests on 54 other crystals with direct gaps over 1.2 eV, it missed the refractive index measured below the gap by 3% on average."}, "notes": ["In a magnet one shift for all transitions is crude, and those within an ion's own shell, which colour many such crystals, are missing. Its magnetic order, with its orbitals, has less symmetry than the given structure, and so adds to any difference between polarisations. Domains, or warmth, would average that part out.", "The onsets share the error of HSE06's gap. In our tests on 44 magnetic insulators of 3d metals, HSE06 missed the measured gap, mostly an edge of absorption, by 0.7 eV on average, and was usually too wide.", "The remaining notes are on the crystal's structure and ground state.", "In our tests on oxides, the gap in r²SCAN with a U missed measured ones by 0.5 eV on average, and was about as often too wide as too narrow.", "r²SCAN+U can choose the wrong magnetic order, or give one to a crystal that really has none."], "caution": "The crystal's structure or ground state is in some doubt; see the notes after the results.", "values": {"refractive_index_at_long_wavelengths": 1.74, "electronic_permittivity": 3.01, "refractive_index_at_589_nm": 1.76, "birefringence_at_long_wavelengths": 0.003, "birefringence_at_589_nm": 0.004, "abbe_number": null, "onset_of_direct_absorption_at_1_per_μm_eV": 4.85, "onset_above_band_gap_eV": 3.21, "onset_of_direct_absorption_at_10_per_μm_eV": 6.16, "direct_absorption_at_589_nm_per_μm": 0, "efficiency_of_an_ideal_solar_cell_0.5_μm_thick_by_direct_absorption_percent": 0.2}, "structure": {"cell": {"a": 8.403, "c": 8.424}, "sites": [["Mg", "1a", 0, 0, 0], ["Mg", "1b", 0, 0, 0.5], ["Mg", "2e", 0, 0.5, 0.5], ["Mg", "2f", 0, 0.5, 0], ["Mg", "4j", 0.2511, 0.2511, 0], ["Mg", "4k", 0.25, 0.25, 0.5], ["Mg", "8s", 0.2504, 0, 0.2491], ["Mg", "8t", 0.2518, 0.5, 0.2467], ["Fe", "1c", 0.5, 0.5, 0], ["Al", "1d", 0.5, 0.5, 0.5], ["O", "2g", 0, 0, 0.2515], ["O", "2h", 0.5, 0.5, 0.2802], ["O", "4i", 0, 0.5, 0.2542], ["O", "4l", 0.2488, 0, 0], ["O", "4m", 0.2515, 0, 0.5], ["O", "4n", 0.2391, 0.5, 0], ["O", "4o", 0.2611, 0.5, 0.5], ["O", "8r", 0.2505, 0.2505, 0.2504]], "relaxed_in": "r²SCAN+U (U = 2.5 eV on Fe)", "starting_structure": "a calculated one from the Materials Project"}, "ground_state": {"method": "r²SCAN+U", "program": "dft", "energy_above_hull_meV_per_atom": 40, "magnetic_order": "ferromagnetic", "kind_of_order_is_decided_in_this_method": false}, "notes_on_the_results": {"notes": ["Every transition is moved up by 0.21 eV, which makes the least direct gap 1.67 eV, as in HSE06. The band gap in HSE06 is 1.64 eV, and without phonons nothing is absorbed between the two. The calculated cell is nearly 32 copies of a smaller one, whose bands it folds together, so the least direct gap here may be an indirect gap of that smaller cell.", "The transition across r²SCAN+U's least direct gap, at Γ in this cell's folded zone, is forbidden or nearly so: its Kane energy 2|p|²/m is under 0.01 eV. No transition at that point up to 3.0 eV higher has a mean Kane energy of 1 eV.", "Direct absorption that is under 1 per μm, but can still matter in a thick piece, begins at the least direct gap of 1.67 eV.", "The polarisations' onsets lie close together: their spread, from where one reaches 1 per μm to where all do, is 0.04 eV.", "The mean index rises by 0.0145 from 656 to 486 nm, for an Abbe number of 52.0, which doesn't count, since the crystal absorbs at or near those wavelengths.", "Sunlight (AM1.5G) offers 24.4 mA/cm² above the band gap of 1.64 eV, of which a film 500 nm thick on a mirror, with no reflection at its front, absorbs 0.2. With only the radiative loss of a perfect absorber with that gap, a film's efficiency would be 0.2%.", "The remaining notes are on the crystal's structure and ground state.", "The lowest calculated mixture of competing phases rests on the fitted energy of Fe, with which that metal's compounds are usually off by 0.1 eV for each of its atoms, and seldom by over 0.3. Alloys and other metal-rich compounds of Fe are left out in r²SCAN+U, and one of them might lower the mixture.", "The magnetic order is undecided, since the lowest states are too close to rank with confidence. The spins lie 8.4 Å or more apart and hardly couple, so they would be paramagnetic at all but the lowest temperatures."]}, "run_times": {"this_property": ["HSE06 single point with band energies, 2 runs (64 atoms, 12 k-points, bands at 5 k-points, spin-polarised): 3.4 to 3.6 min each on 32 vCPUs (Intel Xeon).", "PBEsol+U single point, 2 runs (64 atoms, 4 k-points, spin-polarised): 17 to 31 s each on 4 vCPUs (Intel Xeon).", "PBEsol+U search for the lowest filling of the orbitals (64 atoms, 4 k-points, spin-polarised, light settings): 4.1 min on 16 vCPUs (Intel Xeon).", "r²SCAN+U single point with independent-particle optics (64 atoms, 96 k-points, 48-point k-mesh for the optics, 411 bands, k·p interpolation between the k-points, spin-polarised): 2.1 min on 16 vCPUs (AMD EPYC).", "r²SCAN+U single point with independent-particle optics (64 atoms, 96 k-points, 1 k-point for the optics, 81 empty bands, spin-polarised): 3.9 min on 16 vCPUs (Intel Xeon).", "Together these used 6.5 vCPU-hours."]}}